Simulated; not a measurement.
{"formula": "YScPd2", "space_group": "P4/mmm", "property": "relaxed structure and formation energy", "method": {"name": "r²SCAN", "program": "dft", "known_error": "On alloys and other crystals with few anions or none in our tests, it missed measured formation enthalpies by 0.05 eV per atom and volumes by 1.5% on average. Its competing phases and elements may have used any of our builds. Put on one zero, their energies agreed within 0.13 meV per atom in nine of ten, but about one magnetic run in fifty ended in another state."}, "notes": ["A learned potential took the relaxation's first steps, and DFT finished it. No distortion of lower symmetry was looked for, except any that an order of spins or orbitals brings, so the crystal may be unstable against one.", "The hull is built from a list of measured and predicted phases of these elements, in the same method. Most of those were relaxed by a learned potential and then loosely by DFT, which in a few left the potential's cell as it was.", "In our tests the cohesive energies of 22 transition metals missed by 0.4 eV per atom on average, and a compound carries its elements' errors in proportion.", "The states at the Fermi level are averaged over about 0.1 eV.", "The formation energy is relative to hcp Y (ferromagnetic in r²SCAN, unlike the real metal; the moments lower that metal by about 40 meV per Y atom), hcp Sc (ferromagnetic in r²SCAN, unlike the real metal; the moments lower that metal by about 40 meV per Sc atom) and fcc Pd (ferromagnetic in r²SCAN, unlike the real metal; the moments lower that metal by about 10 meV per Pd atom)."], "values": {"formation_energy_eV_per_atom": -0.885, "energy_above_hull_meV_per_atom": 29, "cohesive_energy_eV_per_atom": 4.97, "band_gap_eV": 0.0, "states_at_fermi_level_per_eV_per_atom": 0.59, "unenhanced_sommerfeld_coefficient_mJ_per_K2_per_mol_of_atoms": 1.4, "density_g_per_cm3": 7.34, "volume_Å3_per_atom": 19.61, "magnetic_order": "none", "dimensions_of_bonding": 3, "is_polar": false, "nearest_neighbours_Å": {"Sc–Pd": 2.85, "Y–Pd": 3.04}, "neighbours": {"Y": "8 Pd at 3.04 Å, 4 Y at 3.39 Å and 2 Sc at 3.42 Å", "Sc": "8 Pd at 2.85 Å, 4 Sc at 3.39 Å and 2 Y at 3.42 Å", "Pd": "4 Sc at 2.85 Å, 4 Y at 3.04 Å and 5 Pd (1 at 3.09 and 4 at 3.39 Å)"}, "lowest_mixture_of_other_formulas": [{"formula": "ScPd", "space_group": "Pm-3m", "share_of_atoms": 0.5, "formation_energy_eV_per_atom": -0.908, "structure_is_from": "the Materials Project"}, {"formula": "YPd", "space_group": "Cmcm", "share_of_atoms": 0.5, "formation_energy_eV_per_atom": -0.921, "structure_is_from": "the Materials Project"}], "energy_above_that_mixture_meV_per_atom": 29}, "structure": {"cell": {"a": 3.388, "c": 6.835}, "sites": [["Y", "1a", 0, 0, 0], ["Sc", "1b", 0, 0, 0.5], ["Pd", "2h", 0.5, 0.5, 0.2739]], "relaxed_in": "r²SCAN", "before_relaxation": {"source": "a calculated one from the Alexandria database", "space_group": "P4/mmm", "cell": {"a": 3.351, "c": 7.083}, "sites": [["Y", "1a", 0, 0, 0], ["Sc", "1b", 0, 0, 0.5], ["Pd", "2h", 0.5, 0.5, 0.275]]}}, "notes_on_the_results": {"notes": ["Another structure of this formula, one built by analogy in space group Fm-3m, lies 17 meV per atom above the crystal.", "No lower state came from starting with parallel or opposed spins."]}, "run_times": {"relaxation_and_ground_state": ["The learned potential PET-MAD, first guess at the structure, which DFT may not use (4 atoms): 13 s on 4 vCPUs (AMD EPYC).", "r²SCAN single point, 11 runs: from 5 s (4 atoms, 432 k-points, light settings) to 15 s (8 atoms, 216 k-points, spin-polarised, light settings) on 4 vCPUs (AMD EPYC), summing to 99 s.", "r²SCAN relaxation (4 atoms, 486 k-points, 4 steps): 9 s on 4 vCPUs (AMD EPYC).", "r²SCAN relaxation (4 atoms, 2,700 k-points, 5 steps): 10 s on 16 vCPUs (AMD EPYC).", "r²SCAN single point with band energies (4 atoms, 512 k-points, bands at 256 k-points): 10 s on 4 vCPUs (AMD EPYC).", "Together these used 11 vCPU-minutes."]}}